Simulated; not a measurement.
{"formula": "Ca5Sb2Te2", "space_group": "Cmce", "property": "Bader charges", "method": {"name": "r²SCAN+rVV10, with Bader's analysis of the density", "program": "our DFT code", "known_error": "In our tests on over 100 crystals, our DFT code's and VASP's mean charges of an element differed by 0.01 e in the median, and by about 0.3 e at most, in perchlorates, where our DFT code's match a calculation with all the electrons."}, "notes": ["A Bader charge is not an oxidation state: in a salt it's usually smaller, and in an alloy it also counts how the atoms share the space.", "Our own script averages the atoms' charges, and gives any maximum of the density on a bond between two like atoms of a non-metal or metalloid to those atoms.", "The values leave out spin–orbit coupling.", "The remaining notes are on the crystal's structure and ground state.", "Without spin–orbit coupling, a narrow gap in r²SCAN+rVV10 of a compound of Sb, Te, Hg or Tl can be too wide as well as too narrow.", "With spin–orbit coupling a gap in r²SCAN+rVV10 is usually too narrow, so it needn't be nearer the real one than the gap without."], "values": {"mean_charges_e": {"Ca": 1.42, "Sb": -2.01, "Te": -1.53}, "mean_basin_volumes_Å3": {"Ca": 15.4, "Sb": 48.0, "Te": 53.2}}, "structure": {"cell": {"a": 15.425, "b": 8.492, "c": 8.535}, "sites": [["Ca", "4a", 0, 0, 0], ["Ca", "16g", 0.128, 0.1533, 0.3506], ["Sb", "8f", 0, 0.1542, 0.6547], ["Te", "8d", 0.2039, 0, 0]], "relaxed_in": "r²SCAN+rVV10", "starting_structure": "a calculated one from the Alexandria database"}, "ground_state": {"method": "r²SCAN+rVV10", "program": "our DFT code", "energy_above_hull_meV_per_atom": 33, "magnetic_order": "none"}, "run_times": {"this_property": ["Our DFT code, r²SCAN+rVV10 single point with Bader charges (18 atoms, 72 k-points): 23 s on 16 vCPUs (AMD EPYC)."]}}